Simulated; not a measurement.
{"formula": "Ti2Pt2GeSi", "space_group": "Pm", "property": "spin–orbit splittings at the band edges", "method": {"name": "r²SCAN with spin–orbit coupling", "program": "dft", "known_error": "In our tests on 11 semiconductors with no atom heavier than tellurium, r²SCAN's split-off energies were typically 5% under the measured ones (in Carrier and Wei, arXiv:cond-mat/0403409), while its gaps are usually too narrow, and its spin splittings have had only one test against measurement (Sakano et al., arXiv:1205.3005)."}, "notes": ["The bands, and so the gap, were made self-consistent with spin–orbit coupling, with no atom moved.", "Coordinates of k are in the reciprocal axes of the conventional cell.", "The remaining notes are on the crystal's structure and ground state.", "In an intermetallic compound, boride, carbide or silicide of a transition metal, the gap in r²SCAN can be too wide as well as too narrow.", "With spin–orbit coupling a gap in r²SCAN is usually too narrow, so it needn't be nearer the real one than the gap without."], "caution": "The crystal's structure or ground state is in some doubt; see the notes after the results.", "structure": {"cell": {"a": 10.231, "b": 4.175, "c": 10.234, "beta": 109.45}, "sites": [["Ti", "1a", 0, 0, 0], ["Ti", "1a", 0.2484, 0, 0.7461], ["Ti", "1a", 0.4968, 0, 0.4967], ["Ti", "1a", 0.7458, 0, 0.2471], ["Ti", "1b", 0.1223, 0.5, 0.3737], ["Ti", "1b", 0.3727, 0.5, 0.1227], ["Ti", "1b", 0.6248, 0.5, 0.8726], ["Ti", "1b", 0.8713, 0.5, 0.6212], ["Pt", "1a", 0.2509, 0, 0.4972], ["Pt", "1a", 0.4959, 0, 0.2503], ["Pt", "1a", 0.7533, 0, 0.002], ["Pt", "1a", 0.9977, 0, 0.7474], ["Pt", "1b", 0.1239, 0.5, 0.1284], ["Pt", "1b", 0.3741, 0.5, 0.8676], ["Pt", "1b", 0.6187, 0.5, 0.6184], ["Pt", "1b", 0.867, 0.5, 0.3682], ["Ge", "1a", 0.4987, 0, 0.9977], ["Ge", "1a", 0.7474, 0, 0.7476], ["Ge", "1a", 0.997, 0, 0.4964], ["Ge", "1b", 0.1239, 0.5, 0.874], ["Si", "1a", 0.2478, 0, 0.2486], ["Si", "1b", 0.3728, 0.5, 0.6213], ["Si", "1b", 0.6209, 0.5, 0.3717], ["Si", "1b", 0.8737, 0.5, 0.1236]], "relaxed_in": "r²SCAN", "starting_structure": "a calculated one from the Open Quantum Materials Database"}, "values": {"r²SCAN_gap_without_the_coupling_eV": 1.08, "r²SCAN_gap_with_the_coupling_eV": 0.94, "valence_top_at": "Γ", "conduction_bottom_at": "zone-boundary point k = (0, 0.5, 0)", "valence_spin_splitting_meV": 0, "valence_spin_splitting_coefficient_α_eV_Å": "under 0.05", "conduction_spin_splitting_meV": 0, "conduction_spin_splitting_coefficient_α_eV_Å": "under 0.05"}, "ground_state": {"method": "r²SCAN", "program": "dft", "energy_above_hull_meV_per_atom": 5, "magnetic_order": "none"}, "notes_on_the_results": {"notes": ["Without the coupling, the valence edge at Γ has three levels within 5.7 meV. With it, the second pair of levels there lies 3.3 meV lower than the first, and the third 504 meV lower. The closest fit to one threefold level has a split-off energy of 503 meV. That doesn't count as a value, since without the coupling another level lies 441 meV lower, and the coupling here may be strong enough to mingle the two.", "Without the coupling, the conduction edge isn't a threefold level that lies clear of the other bands, so it gets no split-off energy.", "Spins at the valence edge: the band's two branches lie within 1 meV of each other. Near Γ they have no splitting that is linear in k, or one with a coefficient under 0.05 eV Å. The fit gives about 0.014, which is too small to be resolved here.", "Spins at the conduction edge: the band's two branches lie within 1 meV of each other. Near the zone-boundary point k = (0, 0.5, 0) they have no splitting that is linear in k, or one with a coefficient under 0.05 eV Å. The fit gives about 0.019, which is too small to be resolved here.", "The remaining notes are on the crystal's structure and ground state.", "The ground state's band edges weren't searched for again with spin–orbit coupling, so its gap with that may be too wide."]}, "run_times": {"this_property": ["r²SCAN+SOC single point with band energies (24 atoms, 24 k-points, with a search for the band edges over many further k-points): 3.6 min on 16 vCPUs (AMD EPYC)."]}}